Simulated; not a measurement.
{"material": "amorphous SiO₂/largely crystalline HfO₂ with an oxide layer of 75% Ge and 25% Ta", "family": "dipole layers between amorphous silica and largely crystalline hafnia", "design": {"dopant": "Ta", "codopant": "Ge", "share": 75}, "added_cations_1e14_per_cm2": {"Ge": 5.44, "Ta": 1.81}, "method": "Learned potentials made this structure. NEP89 quenched the two films, and PET-MAD relaxed them, and then, with every mass set to 25 u, melted the middle of the stack at 5000 K, held it at 3200 K for 4.5 ps, cooled it to 1400 K in 9 ps and then to 100 K, and relaxed it. r²SCAN at 500 eV (PAW, Γ point, dipole correction) then relaxed it for up to 12 steps, towards 0.12 eV/Å. Atoms tagged 0 stayed where the potentials put them, and those tagged 2 moved as one body. The undoped stacks' and crystalline oxides' values were calculated beforehand in the DFT code, with the same PAW files. A threshold shift is the vacuum step of a blank, which is the same stack with a layer of HfO₂, less this stack's.", "check_against_measurements": "This method missed its check: for six elements, differences between mean shifts were 0.32 V off, where 0.25 was allowed and predicting no change gives 0.44. That supports a large change's direction, and not its size. The other quantities are unchecked. No measured shift was compared for Ge.", "limits": "There is no silicon channel, gate metal or fixed charge, and the layer was put at the interface by hand. The potentials have no explicit long-range electrostatics. PET-MAD's energies favour large dipoles more than r²SCAN's do, so it probably exaggerates differences between layers. The slab's free faces can set its gap. The melt's height is fixed by an assumed volume for each oxide, which the added thickness mostly repeats.", "note": "This is one small glass. Its step scatters from glass to glass by 0.6 to 1.2 V, depending on the layer, so only the mean of many is a prediction. A state's shares are as the DFT code divides it among the atoms, and another division would give other shares.", "zero_of_the_shifts": "The blank only adds HfO₂ to HfO₂, which should shift nothing, yet its vacuum step lies 0.26 ± 0.05 V from that of the stack with no layer, for an unknown cause. So the zero of these shifts is unsure by about that much, and those from the blank were mostly more negative than the measured ones. This layer's mean shift is negative from the blank and positive from the stack with no layer, so the calculation doesn't show which way it moves a threshold.", "threshold_shift_of_all_cells_V": {"mean": -0.209, "standard_error": 0.072, "cells": 126, "mean_from_the_stack_with_no_layer": 0.06}, "r2SCAN": {"vacuum_step_hafnia_less_silica_eV": -1.213, "slab_gap_eV": 3.337, "highest_filled_state_shares": {"O": 0.96, "Si": 0.0, "Hf": 0.04, "Ge": 0.0, "Ta": 0.0}, "lowest_empty_state_shares": {"O": 0.54, "Si": 0.01, "Hf": 0.08, "Ge": 0.3, "Ta": 0.08}, "threshold_shift_V": -0.711, "largest_force_left_eV_per_angstrom": 0.071, "dopants": {"Ge": {"effective_coordination_number": 3.91, "oxygen_bond_angstrom": 1.76, "share_of_its_oxygens_on_Si": 0.14, "share_of_its_oxygens_on_Hf": 0.67}, "Ta": {"effective_coordination_number": 4.73, "oxygen_bond_angstrom": 1.916, "share_of_its_oxygens_on_Si": 0.0, "share_of_its_oxygens_on_Hf": 0.7}}, "Si_O_Si_bridges": 43, "oxygens_on_one_Si": 10, "O_O_bonds": 0}, "structure_from_the_learned_potentials": {"cell_angstrom": [10.5, 10.5, 29.0], "elements": "O O O O O Si O Si O O O O Si O Si O Si O Si O O O O Si O Si Si Si O Si O O O Si O Si Si O Si Si O O Si O O Si O Si O O O O O O O Si Si O O O O Si O O O O O O Si O O Si O O O O Hf O Hf Hf Hf Hf O O O O O O O Hf O O O O O O Hf O Hf Hf O O O O O O Hf O O O O Hf O Hf O O O Hf O Hf O O O O Hf O O O O O Hf Hf Hf O O Hf Hf O O Hf O Hf Hf Hf Ge O O O O Ge Ge O O Ta O O O O O O Ta O O Ge O O O Ge Ge", "tags": "1110100010101001100111111110100100011111110100100011001110100000010000101121112222212122212111212212111121221121212122222211221222121111121121121111111111111111111111111", "positions_angstrom": [[5.048, 0.457, 10.377], [2.182, 7.68, 9.692], [5.226, 3.106, 11.42], [7.817, 4.798, 7.842], [9.824, 3.732, 12.155], [1.522, 1.25, 6.091], [5.402, 3.393, 7.585], [4.64, 0.647, 6.222], [4.676, 6.829, 13.02], [2.52, 8.545, 5.271], [4.156, 4.681, 9.612], [1.077, 5.396, 6.572], [5.851, 0.13, 9.032], [9.558, 6.74, 7.803], [8.636, 4.002, 6.685], [8.359, 9.464, 10.354], [1.822, 8.079, 11.225], [3.071, 0.876, 5.977], [10.462, 2.067, 8.444], [3.272, 8.588, 11.726], [1.501, 6.825, 12.356], [7.65, 6.951, 9.472], [4.972, 9.552, 13.236], [8.911, 4.974, 11.673], [9.635, 0.711, 8.784], [0.038, 6.865, 13.333], [3.454, 9.824, 12.741], [1.106, 8.886, 5.988], [6.109, 5.656, 20.142], [4.436, 5.568, 5.59], [0.708, 10.421, 5.528], [0.323, 2.713, 9.889], [4.964, 9.688, 5.588], [10.241, 6.297, 6.383], [1.336, 2.779, 5.485], [5.698, 8.067, 12.945], [3.82, 3.631, 10.796], [7.187, 0.991, 9.083], [3.474, 0.786, 10.351], [8.5, 0.514, 9.881], [2.945, 4.446, 11.848], [9.179, 5.042, 10.066], [2.011, 4.146, 6.118], [6.781, 2.19, 13.54], [1.316, 8.785, 7.615], [4.153, 4.334, 8.069], [0.719, 9.185, 11.532], [5.995, 3.208, 6.06], [0.04, 7.7, 5.605], [4.352, 5.691, 7.21], [9.377, 6.381, 12.317], [6.581, 8.06, 14.325], [7.597, 3.036, 5.955], [9.241, 5.176, 5.716], [2.829, 10.197, 9.322], [10.178, 2.355, 11.362], [7.195, 8.34, 10.119], [9.753, 3.099, 7.426], [6.519, 8.069, 11.573], [5.626, 4.54, 5.196], [3.855, 8.33, 7.51], [4.02, 8.399, 5.88], [4.667, 7.1, 5.144], [5.421, 1.825, 5.456], [1.115, 1.322, 7.636], [6.16, 9.036, 9.063], [2.792, 3.655, 7.471], [5.012, 0.698, 7.806], [2.661, 8.774, 8.532], [3.067, 4.83, 5.076], [3.168, 2.34, 10.031], [8.626, 5.834, 8.771], [8.756, 1.573, 11.079], [7.13, 2.928, 18.671], [2.344, 1.863, 23.923], [10.361, 8.304, 13.94], [2.789, 7.6, 17.111], [1.577, 9.153, 16.774], [7.594, 8.261, 23.496], [2.342, 5.674, 22.401], [0.593, 8.262, 23.499], [0.594, 3.01, 23.498], [7.594, 6.788, 22.108], [9.233, 0.004, 20.279], [0.593, 9.512, 21.914], [2.291, 0.466, 20.21], [0.594, 1.539, 22.108], [5.844, 7.116, 23.922], [0.594, 4.262, 21.916], [0.288, 10.18, 13.284], [9.341, 9.555, 23.869], [5.794, 3.358, 16.263], [2.138, 5.763, 20.29], [9.768, 5.188, 19.885], [9.342, 1.863, 23.922], [10.295, 0.999, 17.876], [4.094, 8.261, 23.499], [7.592, 1.538, 22.108], [4.002, 1.245, 19.367], [5.842, 5.674, 22.4], [9.412, 7.477, 20.679], [9.174, 2.789, 20.238], [5.819, 0.785, 20.284], [7.576, 5.776, 18.092], [2.343, 7.114, 23.924], [1.368, 6.128, 17.719], [5.842, 0.425, 22.398], [9.343, 7.114, 23.924], [10.04, 8.657, 18.649], [6.534, 0.145, 15.423], [4.091, 4.26, 21.917], [1.104, 10.177, 18.702], [7.593, 9.512, 21.912], [3.12, 5.701, 13.358], [4.091, 9.511, 21.915], [2.09, 8.308, 19.08], [2.341, 9.556, 23.872], [2.342, 0.426, 22.399], [0.593, 6.789, 22.109], [9.343, 0.426, 22.397], [5.843, 1.865, 23.923], [5.842, 4.306, 23.874], [4.289, 6.496, 18.221], [7.64, 0.362, 18.139], [7.593, 3.01, 23.499], [4.093, 1.538, 22.109], [2.5, 4.12, 14.517], [4.093, 6.787, 22.112], [7.591, 4.261, 21.915], [2.34, 4.305, 23.875], [7.703, 1.29, 19.8], [9.343, 5.675, 22.399], [7.743, 4.522, 19.676], [4.263, 3.161, 19.356], [6.3, 8.024, 16.992], [2.636, 0.129, 15.873], [3.14, 4.651, 18.932], [9.342, 4.304, 23.872], [2.52, 0.843, 17.74], [6.606, 1.641, 17.035], [5.844, 9.556, 23.872], [0.634, 7.038, 19.623], [1.282, 4.953, 15.954], [4.093, 3.01, 23.5], [6.174, 3.624, 12.759], [8.785, 10.472, 13.475], [4.95, 4.309, 13.881], [7.371, 4.738, 12.175], [0.531, 1.417, 12.309], [8.708, 8.826, 19.878], [5.841, 8.98, 15.621], [0.131, 3.422, 16.385], [8.489, 1.781, 15.727], [4.128, 3.387, 15.457], [7.047, 8.346, 19.498], [0.28, 5.739, 14.447], [2.739, 6.545, 15.393], [0.711, 0.816, 15.197], [1.535, 3.351, 19.241], [2.348, 9.821, 13.921], [6.221, 6.946, 18.556], [3.081, 4.097, 16.942], [4.109, 9.083, 16.026], [10.214, 1.746, 16.335], [4.986, 0.872, 17.671], [3.123, 0.66, 11.925], [3.809, 1.63, 15.108], [7.735, 0.974, 14.301], [0.188, 3.661, 20.209]]}, "structure_after_r2SCAN": {"cell_angstrom": [10.5, 10.5, 29.0], "elements": "O O O O O Si O Si O O O O Si O Si O Si O Si O O O O Si O Si Si Si O Si O O O Si O Si Si O Si Si O O Si O O Si O Si O O O O O O O Si Si O O O O Si O O O O O O Si O O Si O O O O Hf O Hf Hf Hf Hf O O O O O O O Hf O O O O O O Hf O Hf Hf O O O O O O Hf O O O O Hf O Hf O O O Hf O Hf O O O O Hf O O O O O Hf Hf Hf O O Hf Hf O O Hf O Hf Hf Hf Ge O O O O Ge Ge O O Ta O O O O O O Ta O O Ge O O O Ge Ge", "tags": "1110100010101001100111111110100100011111110100100011001110100000010000101121112222212122212111212212111121221121212122222211221222121111121121121111111111111111111111111", "positions_angstrom": [[5.067, 0.383, 10.389], [2.273, 7.621, 9.648], [5.423, 3.026, 11.392], [7.817, 4.798, 7.842], [9.974, 3.634, 12.138], [1.522, 1.25, 6.091], [5.402, 3.393, 7.585], [4.64, 0.647, 6.222], [4.758, 6.727, 13.104], [2.52, 8.545, 5.271], [4.196, 4.613, 9.629], [1.077, 5.396, 6.572], [5.859, 0.11, 9.027], [9.558, 6.74, 7.803], [8.636, 4.002, 6.685], [8.372, 9.423, 10.334], [2.031, 7.995, 11.201], [3.071, 0.876, 5.977], [10.462, 2.067, 8.444], [3.497, 8.514, 11.64], [1.734, 6.735, 12.286], [7.629, 6.924, 9.434], [5.184, 9.438, 13.233], [9.08, 4.896, 11.689], [9.613, 0.715, 8.756], [0.362, 6.731, 13.346], [3.672, 9.686, 12.737], [1.106, 8.886, 5.988], [6.67, 5.336, 20.177], [4.436, 5.568, 5.59], [0.708, 10.421, 5.528], [0.374, 2.653, 9.892], [4.964, 9.688, 5.588], [10.241, 6.297, 6.383], [1.336, 2.779, 5.485], [5.83, 7.919, 12.971], [3.978, 3.551, 10.836], [7.184, 0.985, 9.135], [3.499, 0.72, 10.414], [8.515, 0.479, 9.884], [3.164, 4.318, 11.965], [9.249, 5.088, 10.077], [2.011, 4.146, 6.118], [7.045, 2.01, 13.544], [1.316, 8.785, 7.615], [4.153, 4.334, 8.069], [0.933, 9.094, 11.556], [5.995, 3.208, 6.06], [0.04, 7.7, 5.605], [4.352, 5.691, 7.21], [9.614, 6.213, 12.462], [6.801, 7.873, 14.291], [7.597, 3.036, 5.955], [9.241, 5.176, 5.716], [2.816, 10.179, 9.356], [10.279, 2.24, 11.371], [7.198, 8.306, 10.104], [9.753, 3.099, 7.426], [6.589, 7.936, 11.56], [5.626, 4.54, 5.196], [3.855, 8.33, 7.51], [4.02, 8.399, 5.88], [4.667, 7.1, 5.144], [5.421, 1.825, 5.456], [1.115, 1.322, 7.636], [6.174, 9.018, 9.05], [2.792, 3.655, 7.471], [5.012, 0.698, 7.806], [2.661, 8.774, 8.532], [3.067, 4.83, 5.076], [3.234, 2.281, 10.126], [8.626, 5.834, 8.771], [8.836, 1.491, 11.107], [7.606, 2.634, 18.768], [2.94, 1.471, 23.97], [10.655, 8.153, 13.986], [3.267, 7.351, 17.242], [1.989, 8.863, 16.864], [8.189, 7.868, 23.543], [2.938, 5.282, 22.448], [1.189, 7.87, 23.546], [1.19, 2.618, 23.546], [8.19, 6.395, 22.155], [9.81, -0.316, 20.312], [1.188, 9.12, 21.961], [2.816, 0.138, 20.275], [1.19, 1.147, 22.156], [6.44, 6.724, 23.97], [1.19, 3.87, 21.963], [0.557, 10.05, 13.314], [9.937, 9.162, 23.917], [6.114, 3.074, 16.383], [2.731, 5.433, 20.349], [10.32, 4.908, 20.019], [9.938, 1.471, 23.969], [10.78, 0.756, 17.894], [4.69, 7.868, 23.547], [8.188, 1.146, 22.155], [4.544, 0.867, 19.457], [6.438, 5.282, 22.448], [9.997, 7.207, 20.849], [9.742, 2.484, 20.215], [6.406, 0.428, 20.34], [8.112, 5.461, 18.113], [2.939, 6.722, 23.972], [1.835, 5.885, 17.845], [6.438, 0.033, 22.445], [9.939, 6.722, 23.971], [10.564, 8.312, 18.753], [6.892, -0.068, 15.464], [4.687, 3.868, 21.964], [1.563, 9.907, 18.765], [8.188, 9.119, 21.96], [3.209, 5.563, 13.479], [4.687, 9.118, 21.962], [2.627, 8.059, 19.183], [2.936, 9.163, 23.92], [2.938, 0.033, 22.446], [1.189, 6.396, 22.156], [9.939, 0.034, 22.444], [6.439, 1.472, 23.97], [6.438, 3.914, 23.922], [4.817, 6.184, 18.278], [8.168, 0.129, 18.134], [8.189, 2.618, 23.546], [4.689, 1.146, 22.157], [2.829, 3.872, 14.617], [4.689, 6.395, 22.159], [8.187, 3.869, 21.962], [2.936, 3.913, 23.923], [8.274, 0.977, 19.822], [9.939, 5.283, 22.447], [8.29, 4.22, 19.711], [4.768, 2.788, 19.368], [6.777, 7.758, 17.012], [2.982, -0.155, 15.914], [3.7, 4.33, 18.971], [9.938, 3.912, 23.919], [3.012, 0.517, 17.799], [7.018, 1.387, 17.12], [6.439, 9.164, 23.919], [1.213, 6.769, 19.788], [1.698, 4.731, 16.085], [4.689, 2.618, 23.547], [6.41, 3.446, 12.748], [9.061, 10.294, 13.499], [5.276, 4.099, 13.944], [7.55, 4.63, 12.195], [0.646, 1.296, 12.302], [9.24, 8.486, 19.997], [6.232, 8.749, 15.691], [0.472, 3.225, 16.432], [8.842, 1.596, 15.746], [4.495, 3.131, 15.475], [7.598, 8.005, 19.533], [0.955, 5.616, 14.368], [3.184, 6.273, 15.564], [1.062, 0.613, 15.228], [2.058, 3.075, 19.236], [2.618, 9.565, 13.956], [6.755, 6.635, 18.564], [3.46, 3.838, 16.992], [4.506, 8.835, 16.098], [10.572, 1.534, 16.375], [5.505, 0.456, 17.78], [3.224, 0.546, 12.007], [4.152, 1.366, 15.17], [8.026, 0.814, 14.324], [0.744, 3.364, 20.245]]}, "run_times": ["melt and quench of 2 cells with the learned potential PET-MAD, 64 runs (169 atoms): 2,138 to 6,758 s each on 4 vCPUs (AMD EPYC, Intel Xeon).", "r²SCAN relaxation, 127 runs (169 atoms): 109 to 902 s each on 16 vCPUs (AMD EPYC, Intel Xeon).", "HSE06 single point, 4 runs (169 atoms): 449 to 876 s each on 16 vCPUs (AMD EPYC, Intel Xeon)."]}